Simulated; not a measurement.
{"formula": "ZrF4", "space_group": "P4_2/m", "property": "lattice thermal conductivity", "of": {"temperature_K": 300}, "method": {"name": "the phonons' Boltzmann equation with three-phonon, four-phonon and isotope scattering, and wave-like tunnelling between branches, on forces from r²SCAN", "program": "The DFT code, phono3py 4.13 and FourPhonon 1.3, with our own scripts for the force constants", "known_error": "In our test of r²SCAN near 300 K on 44 crystals that are bonded in three dimensions, it lay typically 13% above single crystals' measured values and 50% above polycrystals', and one in ten was off by a factor of 2."}, "notes": ["The conductivity is a mean over directions, for the perfect lattice as it is at 0 K, whether or not that survives to this temperature.", "The force constants were fitted to the forces in 36 randomly displaced supercells, with Born charges found by perturbation theory with r²SCAN.", "The strongest bonds set the cubic forces' share, which says little of a loosely held atom.", "The carriers' medians are weighted by the heat that each mode carries, and that of the free path needn't be the product of the other two. These medians follow whichever modes still carry the heat, so more scattering can raise them.", "Branches are counted from the lowest at each wavevector.", "The phonons' mesh has 125 wavevectors, and a listed mode's share of the heat is that of all its equivalent wavevectors together. The modes nearest Γ also stand for the longer waves that the mesh misses, so their shares, and those of the lowest frequencies, depend on the mesh.", "Tunnelling between branches is in the conductivity, and is left out of the shares of the heat and of the medians.", "An element's sites are numbered in the order in which the structure lists them.", "Wavevectors q are in the reciprocal axes of the conventional cell.", "The remaining notes are on the crystal's structure and ground state.", "The gap of a halide in r²SCAN is typically 25 to 35% too narrow, by our tests."], "caution": "Some of these results are doubtful; see the notes after them.", "values": {"conductivity_W_per_m_K": 4.6, "conductivity_by_axis_W_per_m_K": null, "isotopically_pure_conductivity_W_per_m_K": 4.6, "conductivity_in_100_nm_grains_W_per_m_K": 3.7, "frequency_below_which_heat_is_carried_in_100_nm_grains_cm-1": {"50%": 78, "90%": 179}, "percent_of_heat_by_the_lowest_three_branches_in_100_nm_grains": 65, "lattice_thermal_diffusivity_mm2_per_s": 1.6, "isochoric_heat_capacity_MJ_per_m3_K": 2.82, "heat_carriers": {"median_free_path_nm": 22, "median_speed_km_per_s": 3.8, "median_lifetime_ps": 4.9, "percent_of_heat_capacity_that_carries_half_the_heat": 0.85}, "frequency_below_which_heat_is_carried_cm-1": {"50%": 73, "90%": 147}, "percent_of_heat_by_frequency_cm-1": {"0 to 50": 17, "50 to 75": 34, "75 to 100": 28, "100 to 125": 9, "125 to 150": 4, "150 to 175": 2, "175 to 200": 2, "200 to 225": 1, "over 225": 5}, "percent_of_heat_by_branch": {"1": 24, "2": 27, "3": 21, "4": 5, "5": 3, "6": 1, "7 to 120": 20}, "modes_that_carry_the_most_heat": [{"branch": 3, "at": "q = (1/5, 0, 1/5)", "equivalent_wavevectors": 8, "frequency_cm-1": 72, "speed_km_per_s": 6.2, "lifetime_ps": 6.5, "percent_of_heat": 5.6}, {"branch": 2, "at": "q = (1/5, 0, 1/5)", "equivalent_wavevectors": 8, "frequency_cm-1": 61, "speed_km_per_s": 5.5, "lifetime_ps": 7.0, "percent_of_heat": 4.8}, {"branch": 2, "at": "q = (1/5, 0, 0)", "equivalent_wavevectors": 4, "frequency_cm-1": 33, "speed_km_per_s": 3.9, "lifetime_ps": 20, "percent_of_heat": 3.9}, {"branch": 1, "at": "q = (1/5, 0, 1/5)", "equivalent_wavevectors": 8, "frequency_cm-1": 38, "speed_km_per_s": 3.5, "lifetime_ps": 14, "percent_of_heat": 3.8}, {"branch": 3, "at": "q = (1/5, 0, 0)", "equivalent_wavevectors": 4, "frequency_cm-1": 60, "speed_km_per_s": 6.5, "lifetime_ps": 6.8, "percent_of_heat": 3.8}, {"branch": 2, "at": "q = (1/5, 1/5, 1/5)", "equivalent_wavevectors": 8, "frequency_cm-1": 70, "speed_km_per_s": 5.4, "lifetime_ps": 6.1, "percent_of_heat": 3.5}, {"branch": 3, "at": "q = (0, 0, 1/5)", "equivalent_wavevectors": 2, "frequency_cm-1": 70, "speed_km_per_s": 7.7, "lifetime_ps": 8.6, "percent_of_heat": 3.4}, {"branch": 1, "at": "q = (1/5, 1/5, 1/5)", "equivalent_wavevectors": 8, "frequency_cm-1": 58, "speed_km_per_s": 4.3, "lifetime_ps": 8.1, "percent_of_heat": 3.0}], "heat_capacity_weighted_anharmonic_linewidth_percent_of_frequency": 2.6, "cubic_forces_at_classical_thermal_displacements_percent_of_harmonic": 15, "four_phonon_percent_of_heat_carrying_phonons_scattering": 6, "tunnelling_percent_of_conductivity": 17}, "structure": {"cell": {"a": 7.917, "c": 7.73}, "sites": [["Zr", "8k", 0.1804, 0.3173, 0.2301], ["F", "4i", 0, 0.5, 0.2982], ["F", "4j", 0.1646, 0.4617, 0], ["F", "4j", 0.2082, 0.1715, 0], ["F", "4j", 0.3188, 0.8046, 0], ["F", "8k", 0.0597, 0.7886, 0.1928], ["F", "8k", 0.2968, 0.5638, 0.2871]], "relaxed_in": "r²SCAN", "starting_structure": "a measured one from the Crystallography Open Database"}, "ground_state": {"method": "r²SCAN", "program": "dft", "energy_above_hull_meV_per_atom": 0, "magnetic_order": "none"}, "notes_on_the_results": {"notes": ["The values by direction aren't settled, since the mesh of phonons is too coarse for them.", "The conductivity would be 6% higher without four-phonon scattering, and unchanged in the relaxation-time approximation.", "Our own correction for the longest sound waves, which phono3py's mesh samples poorly, gives 13% of the conductivity.", "The grains' walls are taken to scatter every phonon. The conductivity in grains includes 0.80 W/(m K) of tunnelling, which was calculated again with the walls' scattering added to the modes' widths.", "Tunnelling isn't calculated again for the mean values without four-phonon scattering and with one isotope of each element, but is held at 0.80 W/(m K).", "By the fitted force constants, the lowest optical mode at Γ is 74 cm⁻¹, with 63% of its kinetic energy on Zr and 37% on F (12% on F5 and 12% on F6); and the lowest mode of the waves that double the cell, at Z, is 40 cm⁻¹, moving the atoms mostly perpendicular to c, with 52% of its kinetic energy on Zr and 48% on F (16% on F5 and 13% on F6). Under 40 cm⁻¹ the fit can be off by tens of cm⁻¹, and can hide a weak instability. A mode can be low because its atoms are heavy, so these shares needn't show which atom is held most loosely.", "A separate calculation of its harmonic spectrum, by frozen waves, found no imaginary mode at its own wavevectors."]}, "run_times": {"this_property": ["Drawing of randomly displaced supercells: 3 s on 4 vCPUs (AMD EPYC).", "r²SCAN single point, 40 runs: from 13 s (120 atoms, 4 k-points) to 42 s (200 atoms, 4 k-points) on 16 vCPUs (AMD EPYC), summing to 15 min.", "r²SCAN DFPT permittivity and Born charges with their ground state (40 atoms, 3×3×3 k-mesh, further k-points of its own for the field's response): 23 s on 16 vCPUs (AMD EPYC).", "phono3py and FourPhonon, phonon Boltzmann transport with three-phonon scattering and randomly sampled four-phonon processes, after a fit of force constants to given forces (40 atoms, 125 three-phonon q-points): 6.7 min on 16 vCPUs (AMD EPYC).", "Together these used 5.8 vCPU-hours."]}}